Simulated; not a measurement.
{"formula": "MgCuAgGa", "space_group": "F-43m", "property": "plasma frequency and Fermi velocity", "method": {"name": "r²SCAN", "program": "The DFT code and BoltzTraP2 26.3.1", "known_error": "In our tests on 28 metals, its plasma frequencies missed the measured ones by 13% in the median and were mostly too high, most of all in the magnets Fe and FeSn, at 1.7 and 2.6 times the measured."}, "notes": ["BoltzTraP2 interpolated the bands from 120 irreducible k-points. The sums over the Fermi surface are at 300 K, without spin–orbit coupling. The plasma frequency is Drude's, unscreened. All electrons are taken to have one mean free path λ, which isn't calculated. Correlations that make electrons heavier are left out."], "values": {"plasma_frequency_eV": 7.96, "rms_fermi_velocity_1e5_m_per_s": 13.5, "resistivity_times_mean_free_path_1e-16_ohm_m2": 10.6}, "structure": {"cell": {"a": 6.272}, "sites": [["Mg", "4a", 0, 0, 0], ["Cu", "4c", 0.25, 0.25, 0.25], ["Ag", "4d", 0.75, 0.75, 0.75], ["Ga", "4b", 0.5, 0.5, 0.5]], "relaxed_in": "r²SCAN", "starting_structure": "a calculated one from the Open Quantum Materials Database"}, "ground_state": {"method": "r²SCAN", "program": "dft", "energy_above_hull_meV_per_atom": 89, "magnetic_order": "none"}, "notes_on_the_results": {"notes": ["On their own k-mesh, these sums have 0.20 states per eV and atom at the Fermi level."]}, "run_times": {"this_property": ["r²SCAN single point with band energies, 3 runs (4 atoms, 9×9×9 k-mesh): from 7 s (bands at 56 k-points) to 18 s (bands at 320 k-points) on 4 vCPUs (AMD EPYC), summing to 34 s.", "BoltzTraP2, band interpolation and Boltzmann transport, 2 runs (4 atoms, 3 bands): 8 s (56 irreducible k-points) and 9 s (120 irreducible k-points) on 4 vCPUs (AMD EPYC).", "Together these used 3.4 vCPU-minutes."]}}